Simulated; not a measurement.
{"formula": "Ba2NbN3", "space_group": "Cmce", "property": "lattice thermal conductivity", "of": {"temperature_K": 300}, "method": {"name": "harmonic phonons by finite displacements in r²SCAN", "program": "Our DFT code for the forces and phonopy 4.13 for the interpolation, with our own scripts for the force constants and sums", "known_error": "In our tests of r²SCAN, 11 of 136 crystals with a measured structure had an imaginary mode, and in 7 crystals whose lowest mode was at 20i to 73i cm⁻¹, VASP's lay within 9 cm⁻¹ of it."}, "notes": ["The remaining notes are on the crystal's structure and ground state.", "The gap in r²SCAN is typically 20 to 30% too narrow, by our tests."], "caution": "Some of these results are doubtful; see the notes after them.", "values": {"conductivity_W_per_m_K": null}, "structure": {"cell": {"a": 6.17, "b": 11.899, "c": 13.262}, "sites": [["Ba", "8f", 0, 0.0532, 0.142], ["Ba", "8f", 0, 0.1346, 0.5781], ["Nb", "8f", 0, 0.2486, 0.3356], ["N", "8e", 0.25, 0.2889, 0.25], ["N", "8f", 0, 0.0914, 0.3686], ["N", "8f", 0, 0.1587, 0.953]], "relaxed_in": "r²SCAN", "starting_structure": "a guess, made by putting other elements into another crystal's structure, and relaxing or resizing it with learned potentials"}, "ground_state": {"method": "r²SCAN", "program": "our DFT code", "energy_above_hull_meV_per_atom": 6, "magnetic_order": "none"}, "notes_on_the_results": {"notes": ["No conductivity was calculated, since the Boltzmann equation needs every phonon to be real.", "There are imaginary modes at 4 of the 6 wavevectors that were calculated. The lowest calculated mode is 78i cm⁻¹ at Γ. It has 82% of its kinetic energy on N and 11% on Nb. N moves furthest. So the crystal would distort at 0 K, unless zero-point motion prevents it. Heat can make such a structure stable, which harmonic phonons can't show.", "The remaining notes are on the crystal's structure and ground state.", "The crystal lies 6 meV per atom above another structure of this formula, one from the Materials Project in space group C2/c."]}, "run_times": {"this_property": ["Our DFT code, r²SCAN single point, 97 runs: from 15 s (24 atoms, 64 k-points) to 2.1 min (48 atoms, 32 k-points) on 16 vCPUs (Intel Xeon), summing to 85 min.", "Our DFT code, r²SCAN DFPT permittivity and Born charges with their ground state (24 atoms, 30 k-points, further k-points of its own for the field's response): 35 s on 16 vCPUs (Intel Xeon).", "phonopy, phonon spectrum and thermal properties from given force constants (24 atoms): 8 s on 4 vCPUs (AMD EPYC).", "phonopy, phonon density of states from given force constants (24 atoms): 3 s on 4 vCPUs (AMD EPYC).", "Together these used 23 vCPU-hours."]}}